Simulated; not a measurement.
{"material": "amorphous Si₉₀Zr₁₀ oxynitride with 20% N", "nominal_atomic_percent": {"N": 12.9, "O": 51.61, "Si": 31.94, "Zr": 3.55}, "how_its_cells_were_made": "The learned potential PET-MAD-S 1.6 cooled 6 melts of about 100 atoms (starting temperature 3800 to 4300 K) at 84 to 95 K/ps, with its pressure corrected to DFT's, to 45% of their starting temperature, and then to 300 K in a few ps. VASP, in r²SCAN+rVV10 without spin, then relaxed each glass's atoms and volume at 0 K. Springs kept the hot anions from pairing. So fast a quench leaves more disorder than a real glass has, and the composition may really crystallise or unmix.", "cell": "Number 4 of 6. One cell's values scatter about the glass's.", "atoms_in_the_cell": {"N": 14, "O": 53, "Si": 33, "Zr": 4}, "structure": {"method": "A learned potential's quench, last relaxed in r²SCAN+rVV10 by our DFT code.", "cubic_cell_side_angstrom": 11.208, "positions_angstrom": {"N": [[2.56, 1.89, 4.57], [6.78, 1.21, 5.11], [1.64, 7.01, 1.8], [5.05, 4.91, 8.44], [0.81, 3.32, 10.58], [3.84, 0.59, 2.14], [3.1, 1.77, 10.18], [1.3, 0.79, 0.91], [2.51, 1.81, 7.07], [6.9, 7.07, 8.67], [0.95, 10.83, 6.0], [8.78, 3.06, 6.1], [7.74, 6.19, 5.78], [2.5, 3.11, 1.89]], "O": [[10.08, 7.2, 1.51], [1.17, 6.61, 5.81], [4.37, 0.32, 8.75], [7.76, 8.4, 1.1], [3.45, 7.84, 3.53], [6.47, 3.11, 9.8], [6.75, 3.93, 4.7], [1.78, 11.06, 8.64], [2.47, 4.34, 6.09], [5.64, 6.63, 4.21], [0.05, 4.84, 1.66], [9.49, 2.23, 10.33], [10.76, 2.75, 8.12], [9.56, 7.48, 10.04], [2.35, 4.85, 9.03], [0.32, 0.08, 3.26], [9.94, 4.76, 9.57], [4.9, 2.55, 3.36], [0.86, 8.49, 3.98], [2.8, 5.05, 0.26], [4.73, 3.05, 5.84], [6.01, 8.66, 10.64], [9.16, 10.87, 5.15], [6.94, 0.52, 2.27], [9.39, 6.46, 7.75], [5.65, 0.63, 0.06], [10.96, 4.56, 6.18], [8.42, 10.87, 10.02], [9.69, 0.7, 1.45], [0.5, 6.09, 10.77], [1.09, 8.75, 7.48], [7.43, 4.65, 7.57], [3.0, 6.85, 7.55], [5.35, 7.2, 1.67], [9.24, 9.32, 3.06], [3.45, 10.49, 11.12], [1.16, 4.58, 3.94], [6.47, 2.39, 7.43], [5.51, 9.73, 1.85], [7.5, 3.08, 0.88], [11.19, 2.51, 2.6], [10.53, 10.6, 8.27], [4.27, 6.74, 9.79], [2.17, 9.63, 2.09], [0.5, 6.49, 8.4], [4.95, 3.69, 0.78], [7.03, 8.81, 4.75], [8.45, 0.78, 7.51], [3.98, 5.29, 2.7], [6.5, 5.46, 10.83], [8.11, 6.93, 3.24], [8.24, 9.37, 8.04], [0.08, 2.08, 5.65]], "Si": [[2.86, 1.04, 8.53], [1.87, 2.18, 0.09], [0.28, 6.42, 1.22], [7.83, 6.35, 7.5], [7.13, 7.2, 4.52], [10.28, 6.33, 9.14], [5.77, 6.18, 9.54], [0.88, 3.83, 2.56], [5.47, 0.14, 1.67], [10.42, 3.08, 6.56], [5.82, 2.58, 4.7], [6.21, 3.69, 8.3], [0.78, 10.32, 7.6], [4.55, 6.79, 3.03], [3.65, 4.39, 1.42], [7.67, 1.73, 6.49], [1.13, 5.03, 5.49], [10.52, 3.25, 9.65], [7.78, 4.45, 5.82], [3.16, 2.88, 5.92], [8.88, 7.95, 2.25], [1.58, 4.88, 10.45], [6.08, 8.47, 1.01], [8.94, 10.77, 8.42], [1.43, 7.2, 7.3], [11.17, 1.0, 2.01], [1.44, 1.18, 5.75], [4.27, 0.47, 10.36], [1.98, 8.18, 2.85], [6.39, 3.88, 0.05], [3.59, 5.8, 8.61], [3.4, 1.96, 3.07], [2.61, 10.88, 1.27]], "Zr": [[7.9, 8.57, 9.83], [10.9, 9.96, 4.47], [8.24, 1.28, 0.28], [7.63, 10.62, 4.1]]}}, "density": {"method": "The volume that VASP's r²SCAN+rVV10 gave after the learned potential's quench.", "known_error": "It was 4% from the measured density (root mean square) in 45 oxide glasses and dense films.", "g_per_cm3": 2.75}, "thermal_conductivity": {"method": "Calculated by the harmonic theory of Allen and Feldman, in r²SCAN+rVV10 without spin, by our plane-wave PAW DFT code. That relaxed the cell's atoms again at its volume, to 0.003 eV/Å, and found its force constants by perturbation theory, at 500 eV and Γ. They were interpolated to 4×4×4 wavevectors, with the long-ranged forces of the Born charges. A mode's diffusivity sums its couplings to the others by the heat flux, and we gave that sum's delta function a Gaussian's standard deviation of 1.5 meV, which is four spacings of the lower half of the modes. The modes have Bose–Einstein statistics, and the structure is frozen at every temperature. Anharmonicity, the long free paths of sound waves, any electrons' heat and a film's interfaces are left out.", "known_error": "It usually reads low, and it failed its check on films. For about 55 bulk oxide glasses at room temperature, it gave a median 0.8 of the measured value, and 0.65 to 1.1 for eight in ten. About a quarter of those were measured as diffusivities, which we multiplied by our own heat capacities. For 19 oxide and nitride films the median was 0.8 too, but that range was 0.5 to 1.6, and it predicted the changes between one laboratory's films no better than assuming none. In–Zn and In–Ga–Zn oxides read 0.45 to 0.75, and no oxide of Hf or Zr could be checked. Other temperatures are nearly unchecked, and the cold values can be much lower still, as Si₃N₄'s was at 100 K.", "at_300_k_w_per_m_k": 0.844, "along_x_y_and_z_at_300_k_w_per_m_k": [0.938, 0.823, 0.77], "by_temperature_w_per_m_k": {"100 K": 0.401, "150 K": 0.567, "200 K": 0.686, "250 K": 0.775, "300 K": 0.844, "400 K": 0.939, "500 K": 0.999, "600 K": 1.04}}, "dielectric_response": {"method": "Perturbation theory in r²SCAN+rVV10 by our DFT code, on a shifted 2×2×2 mesh, with the ions' part from the harmonic modes at Γ. One soft mode can dominate that part in a cell.", "known_error": "These weren't themselves checked against measurements. In 356 oxide cells both constants were a median 2% above those of a method in VASP, whose static constant erred by about 25% against measured oxides. That one was 1.6 to 1.8 times too high for five of nine films with much La or Zr, and only 0.4 to 0.6 of the four highest measured constants, those of Nb₂O₅, SrTa₂O₆, LaLuO₃ and a bismuth borate.", "electronic_dielectric_constant": 2.76, "static_dielectric_constant": 6.28, "mean_born_charges_e": {"N": -2.13, "O": -1.81, "Si": 3.27, "Zr": 4.41}}, "run_times": ["r²SCAN+rVV10 relaxation, perturbation theory with a field and Allen–Feldman sums in our DFT code (104 atoms): 462 s on 16 vCPUs (AMD EPYC)."]}